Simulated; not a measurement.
{"layers_of": "H", "formula": "H", "series": "Only the coverage changes.", "face": "ZrSi₂(021)", "about": "Part of a network of reactions for the thermal atomic layer deposition of ZrSi2 on itself. The slab was cut from the crystal at rev-vdW-DF2's lattice (a = 3.698, b = 14.789, c = 3.674 Å), and is 8.9 Å thick, with its lowest 56% of atoms held and Si outermost. In rev-vdW-DF2 it had the lowest surface energy, by only 2.8%, of 36 endings of 9 low-index faces that aren't polar, each in its smallest cell, at chemical potentials midway between those of the film's equilibria with its two neighbouring solids. In rev-vdW-DF2's tests of this slab with Cl, CO and an adatom, a finer k-mesh than the energies' moved an energy of adsorption by up to 0.02 eV (1.3%), a wider cell (where the site was the same) by 0.03 eV (2.3%), and more held layers by 0.10 eV (7.1%), where the percentages are of those energies' mean size. By rev-vdW-DF2's static energies this ending would take up more Si even at the film's Si-poor limit, so a lone fragment here binds to a face that would probably be partly covered.", "method": "Plane-wave PAW DFT in our DFT code. rev-vdW-DF2 made the structures and vibrations, from starts that learned potentials proposed, and r²SCAN+rVV10, optB88-vdW and RPBE are single points on those structures. optB88-vdW is close kin to rev-vdW-DF2, so their agreement shows little. RPBE has no dispersion, so it binds large fragments too weakly, to the slab and to each other. A star marks what is adsorbed. Energies are electronic, with no zero-point energy unless they say so. PET-MAD ran with D3 dispersion. The slab is Zr18Si36, with its lowest 30 atoms held, in a cell of 0.92 nm² by 25 Å, with a dipole correction. Its k-mesh is 2×2 shifted for structures and 3×3 for energies, which are extrapolated from a Gaussian smearing of 0.2 eV. Each energy had a search for lower electronic states. rev-vdW-DF2's also tested for a magnet, and the other methods have spin only where it found one. Each layer is the lowest that was found with every copy whole and touching the slab, and with no atom of the slab over about 1.8 Å from its site. It has to repeat with the cell, so an order that doesn't fit is missed. Copies may not come within bonding distance, of about 1.25 single bonds, except by metal, Si or B atoms, or as bare P. Nothing here tests a layer against breaking up, or against a compound of the film.", "known_errors": ["Against 9 binding energies of H, O and small molecules on Ru, Rh and Ir, derived from measurements, the mean absolute error was 0.33 eV (29% of the mean size) in rev-vdW-DF2, 0.49 (43%) in r²SCAN+rVV10, 0.33 (29%) in optB88-vdW and 0.29 (25%) in RPBE. In rev-vdW-DF2, all of them were too strong. RPBE's error is mostly that of NH₃ and two alkanes, which it binds too weakly or not at all. In rev-vdW-DF2, 7 differences between them of over 0.2 eV (0.61 on average) were 25% off, and 100% had the right sign. So rev-vdW-DF2 missed our pass mark (0.2 eV and 25%, with differences under 50% off and 85% right in sign). Trends between faces are barely tested. No measured case had a halogen, a precursor or a large ligand, or was on Mo or a compound.", "Against the 7 densest layers seen in vacuum on Ru and Rh, the mean absolute error was 0.10 of a layer (17% of the mean size) in rev-vdW-DF2, 0.14 (23%) in r²SCAN+rVV10, 0.10 (17%) in optB88-vdW and 0.08 (14%) in RPBE. Ours end where one more molecule binds by under 30 kT, partly at assumed temperatures, and Cl's and Br's were 56% and 31% too dense in rev-vdW-DF2, though slow sticking may limit the measured ones. Against 2 measured falls of binding with coverage on Ru, the mean absolute error was 0.18 eV (41% of the mean size) in rev-vdW-DF2, 0.15 (34%) in r²SCAN+rVV10, 0.18 (40%) in optB88-vdW and 0.07 (16%) in RPBE. So rev-vdW-DF2 met our pass mark (20% in the layers, and 0.2 eV and 50% in the falls). No measured case was of a large ligand, or on Mo or a compound.", "For 42 random fragments and faces, a search twice as long from another seed differed by 0.010 eV a copy on average over 216 counts (4% of their mean change with coverage), and 0.24 at worst, where no atom of the slab had moved by over 0.8 Å. Where one had, it was 0.037 eV a copy on average over 69 counts (11% of their mean change with coverage), and 0.23 at worst.", "In 54 random cases with no spin in the narrower cells, VASP's r²SCAN+rVV10 gave the changes in a copy's mean energy with coverage within 0.011 eV of this program's on average (2.4% of their mean size), and 0.05 eV at worst."], "search": "At each count the learned potential PET-MAD began 64 to 96 relaxations, of ordered and random arrangements and of changes to the lowest. Another learned potential also ranked the lowest, with short anneals. DFT relaxed up to 4 of each count, and a lower one may exist.", "reaction": "½ H2(g) → H*", "how_to_read": "A further copy's energy is the mean for those added since the row before. Structures have z from the clean slab's highest atom. Only the last listed copy vibrates, with everything else still, and it needn't be a typical one.", "clean_face_in_rev-vdW-DF2": {"sides_Å": [[9.95, 0.0], [-3.76, 9.21]], "repeats_of_its_smallest_cell": 3, "work_function_eV": 4.95, "highest_atoms_Å": "Si 7.22 1.83 -2.34; Si -0.66 4.90 -2.34; Si 1.40 7.97 -2.34; Si 4.32 6.01 -1.93; Si -3.57 9.08 -1.93; Si 2.26 2.94 -1.93; Zr 6.62 4.46 -1.29; Zr -1.27 7.53 -1.29; Zr 4.56 1.40 -1.29; Zr -0.40 2.49 -1.06; Zr 1.67 5.56 -1.06; Zr 3.73 8.63 -1.06; Si 3.88 4.08 -0.41; Si 5.93 7.15 -0.41; Si 1.81 1.01 -0.41; Si 7.02 1.96 0.00; Si -0.86 5.03 0.00; Si 1.20 8.10 0.00"}, "layers": [{"copies": 1, "per_nm²": 1.1, "each_further_copy_eV": {"rev-vdW-DF2": -0.56, "r²SCAN+rVV10": -0.66, "optB88-vdW": -0.54, "RPBE": -0.43, "range": "0.23 eV, 42% of their mean size (0.12 eV without RPBE)", "signs": "agree"}, "in_rev-vdW-DF2": {"copies_by_their_bonds": {"H to 1 Si and 1 Zr": 1}, "bonds_to_the_slab_Å": {"H–Si": "1.56", "H–Zr": "2.31"}, "mean_bader_charge_e": -0.64, "work_function_eV": 4.86, "largest_move_of_a_slab_atom_Å": 0.2, "the_last_copy's_wavenumbers_cm-1": "560 618 1731", "structure_Å": "H 0.97 1.57 0.53"}}, {"copies": 4, "per_nm²": 4.4, "each_further_copy_eV": {"rev-vdW-DF2": -0.36, "r²SCAN+rVV10": -0.42, "optB88-vdW": -0.34, "RPBE": -0.23, "range": "0.19 eV, 56% of their mean size (0.08 eV without RPBE)", "signs": "agree"}, "mean_of_all_copies_eV": {"rev-vdW-DF2": -0.41, "r²SCAN+rVV10": -0.48, "optB88-vdW": -0.39, "RPBE": -0.28}, "in_rev-vdW-DF2": {"copies_by_their_bonds": {"H to 1 Si and 1 Zr": 3, "H to 1 Si and 2 Zr": 1}, "bonds_to_the_slab_Å": {"H–Si": "1.56 to 1.65", "H–Zr": "2.28 to 2.34"}, "to_the_nearest_other_copy_Å": "2.73 to 3.69", "mean_bader_charge_e": -0.64, "work_function_eV": 4.59, "largest_move_of_a_slab_atom_Å": 0.21, "the_last_copy_is_bonded": "H to 1 Si and 1 Zr", "the_last_copy's_wavenumbers_cm-1": "554 571 1745", "structure_Å": "H 5.10 7.72 0.52; H 3.03 4.63 0.52; H 2.43 7.27 0.17; H 1.00 1.55 0.54"}}, {"copies": 6, "per_nm²": 6.6, "each_further_copy_eV": {"rev-vdW-DF2": -0.1, "r²SCAN+rVV10": -0.13, "optB88-vdW": -0.09, "RPBE": 0.03, "range": "0.16 eV, of values near zero (0.04 eV without RPBE)", "signs": "too near zero to tell"}, "mean_of_all_copies_eV": {"rev-vdW-DF2": -0.3, "r²SCAN+rVV10": -0.36, "optB88-vdW": -0.29, "RPBE": -0.17}, "in_rev-vdW-DF2": {"copies_by_their_bonds": {"H to 1 Si and 1 Zr": 5, "H to 1 Si and 2 Zr": 1}, "bonds_to_the_slab_Å": {"H–Si": "1.56 to 1.65", "H–Zr": "2.08 to 2.35"}, "to_the_nearest_other_copy_Å": "2.34 to 3.16", "mean_bader_charge_e": -0.63, "work_function_eV": 4.56, "largest_move_of_a_slab_atom_Å": 0.21, "the_last_copy_is_bonded": "H to 1 Si and 2 Zr", "the_last_copy's_wavenumbers_cm-1": "635 705 1330", "structure_Å": "H 5.11 7.69 0.53; H 3.04 4.67 0.51; H -1.85 8.71 0.37; H 3.24 1.50 0.38; H 0.90 1.61 0.49; H 0.35 4.21 0.18"}}, {"copies": 8, "per_nm²": 8.7, "each_further_copy_eV": {"rev-vdW-DF2": -0.06, "r²SCAN+rVV10": -0.07, "optB88-vdW": -0.04, "RPBE": 0.08, "range": "0.15 eV, of values near zero (0.03 eV without RPBE)", "signs": "differ, but only by RPBE's"}, "mean_of_all_copies_eV": {"rev-vdW-DF2": -0.24, "r²SCAN+rVV10": -0.29, "optB88-vdW": -0.23, "RPBE": -0.11}, "in_rev-vdW-DF2": {"copies_by_their_bonds": {"H to 1 Si and 1 Zr": 6, "H to 1 Si and 2 Zr": 2}, "bonds_to_the_slab_Å": {"H–Si": "1.57 to 1.68", "H–Zr": "2.07 to 2.30"}, "to_the_nearest_other_copy_Å": "2.33 to 2.74", "mean_bader_charge_e": -0.62, "work_function_eV": 4.49, "largest_move_of_a_slab_atom_Å": 0.22, "the_last_copy_is_bonded": "H to 1 Si and 2 Zr", "the_last_copy's_wavenumbers_cm-1": "676 686 1310", "structure_Å": "H 3.23 1.52 0.37; H 5.92 5.61 0.34; H 3.02 4.65 0.50; H -1.89 8.72 0.34; H 5.12 7.79 0.51; H 0.88 1.62 0.48; H 0.36 4.22 0.17; H 2.41 7.30 0.16"}}, {"copies": 10, "per_nm²": 10.9, "mean_of_all_copies_eV": {"rev-vdW-DF2": -0.22, "r²SCAN+rVV10": -0.27, "optB88-vdW": -0.22, "RPBE": -0.1}, "in_rev-vdW-DF2": {"copies_by_their_bonds": {"H to 1 Si and 1 Zr": 7, "H to 1 Si": 2, "H to 1 Si and 2 Zr": 1}, "bonds_to_the_slab_Å": {"H–Si": "1.50 to 1.72", "H–Zr": "2.01 to 2.32"}, "to_the_nearest_other_copy_Å": "2.25 to 2.72", "mean_bader_charge_e": -0.63, "work_function_eV": 4.54, "largest_move_of_a_slab_atom_Å": 1.31, "the_last_copy_is_bonded": "H to 1 Si and 2 Zr", "the_last_copy's_wavenumbers_cm-1": "715 774 1206", "structure_Å": "H 3.24 1.49 0.38; H 6.86 4.68 0.71; H 3.03 4.65 0.51; H -1.60 3.62 2.20; H -1.86 8.70 0.33; H 5.11 7.71 0.50; H 0.88 1.58 0.48; H 0.08 3.84 0.36; H -0.99 5.68 1.09; H 6.23 -1.95 0.11"}}, {"copies": 12, "per_nm²": 13.1, "mean_of_all_copies_eV": {"rev-vdW-DF2": -0.19, "r²SCAN+rVV10": -0.24, "optB88-vdW": -0.19, "RPBE": -0.08}, "in_rev-vdW-DF2": {"copies_by_their_bonds": {"H to 1 Si and 1 Zr": 6, "H to 1 Si and 2 Zr": 3, "H to 1 Si": 3}, "bonds_to_the_slab_Å": {"H–Si": "1.51 to 1.71", "H–Zr": "2.06 to 2.36"}, "to_the_nearest_other_copy_Å": "2.31 to 2.81", "mean_bader_charge_e": -0.62, "work_function_eV": 4.51, "largest_move_of_a_slab_atom_Å": 0.37, "the_last_copy_is_bonded": "H to 1 Si", "the_last_copy's_wavenumbers_cm-1": "474 610 1983", "structure_Å": "H -1.81 8.66 0.38; H 6.01 5.59 0.38; H 2.40 7.32 0.16; H 3.08 4.60 0.53; H 5.13 7.76 0.52; H 0.93 1.60 0.51; H 3.30 1.46 0.39; H 8.22 1.19 0.16; H 0.32 4.24 0.16; H -1.03 5.23 1.76; H 6.83 2.02 1.80; H 0.92 8.24 1.71"}}, {"copies": 14, "per_nm²": 15.3, "mean_of_all_copies_eV": {"rev-vdW-DF2": -0.16, "r²SCAN+rVV10": -0.21, "optB88-vdW": -0.16, "RPBE": -0.05}, "in_rev-vdW-DF2": {"copies_by_their_bonds": {"H to 1 Si and 1 Zr": 9, "H to 1 Si": 3, "H to 1 Si and 2 Zr": 2}, "bonds_to_the_slab_Å": {"H–Si": "1.50 to 1.79", "H–Zr": "2.00 to 2.34"}, "to_the_nearest_other_copy_Å": "1.89 to 2.64", "mean_bader_charge_e": -0.63, "work_function_eV": 4.47, "largest_move_of_a_slab_atom_Å": 0.98, "the_last_copy_is_bonded": "H to 1 Si and 1 Zr", "the_last_copy's_wavenumbers_cm-1": "568 974 1653", "structure_Å": "H 3.96 2.54 0.42; H 2.94 4.68 0.50; H 5.08 7.78 0.46; H -1.13 4.34 2.02; H 6.93 2.12 1.72; H 2.04 8.29 2.19; H -0.91 6.18 0.53; H 7.04 4.86 0.70; H 5.21 4.56 0.32; H 0.36 4.17 0.11; H 8.31 1.14 0.12; H 0.94 1.54 0.51; H 4.39 -0.08 0.54; H 1.10 6.84 0.59"}}, {"copies": 16, "per_nm²": 17.5, "mean_of_all_copies_eV": {"rev-vdW-DF2": -0.13, "r²SCAN+rVV10": -0.18, "optB88-vdW": -0.13, "RPBE": -0.02}, "in_rev-vdW-DF2": {"copies_by_their_bonds": {"H to 1 Si and 1 Zr": 11, "H to 1 Si": 3, "H to 1 Si and 2 Zr": 2}, "bonds_to_the_slab_Å": {"H–Si": "1.50 to 1.82", "H–Zr": "1.94 to 2.31"}, "to_the_nearest_other_copy_Å": "1.93 to 2.49", "mean_bader_charge_e": -0.61, "work_function_eV": 4.39, "largest_move_of_a_slab_atom_Å": 0.77, "the_last_copy_is_bonded": "H to 1 Si and 1 Zr", "the_last_copy's_wavenumbers_cm-1": "643 1054 1555", "structure_Å": "H 3.90 2.55 0.33; H 2.89 4.66 0.45; H 5.11 7.76 0.48; H -1.10 4.44 2.00; H 6.83 2.10 1.69; H 0.70 8.01 1.82; H -0.87 6.21 0.46; H 7.05 4.91 0.70; H 2.70 8.35 0.63; H 5.19 4.55 0.34; H -1.87 8.64 0.36; H 0.39 4.16 0.08; H 8.26 1.18 0.13; H 1.00 1.60 0.52; H 4.66 0.52 0.49; H 1.62 6.47 0.57"}}, {"copies": 20, "per_nm²": 21.8, "each_further_copy_eV": {"rev-vdW-DF2": 0.13, "r²SCAN+rVV10": 0.1, "optB88-vdW": 0.11, "RPBE": 0.26, "range": "0.16 eV, 107% of their mean size (0.03 eV without RPBE)", "signs": "agree"}, "mean_of_all_copies_eV": {"rev-vdW-DF2": -0.08, "r²SCAN+rVV10": -0.12, "optB88-vdW": -0.08, "RPBE": 0.04}, "in_rev-vdW-DF2": {"copies_by_their_bonds": {"H to 1 Si and 1 Zr": 14, "H to 1 Si": 5, "H to 1 Si and 2 Zr": 1}, "bonds_to_the_slab_Å": {"H–Si": "1.50 to 1.68", "H–Zr": "1.96 to 2.16"}, "to_the_nearest_other_copy_Å": "1.81 to 2.34", "mean_bader_charge_e": -0.61, "work_function_eV": 4.62, "largest_move_of_a_slab_atom_Å": 0.61, "the_last_copy_is_bonded": "H to 1 Si and 2 Zr", "the_last_copy's_wavenumbers_cm-1": "850 971 1266", "structure_Å": "H 2.50 4.61 0.31; H 8.67 2.39 0.65; H 0.84 2.11 0.36; H -0.52 7.73 0.51; H 4.38 4.21 1.11; H 6.74 3.73 0.50; H 1.03 8.03 2.07; H -2.62 7.58 0.31; H 6.96 2.19 2.06; H 2.69 8.10 0.54; H 7.41 0.58 0.56; H 6.05 5.70 0.31; H -2.04 9.58 1.25; H 4.63 0.29 0.40; H 5.47 1.90 0.42; H 5.00 7.80 0.44; H -1.10 5.20 1.60; H 3.17 1.89 0.33; H 1.39 6.34 0.67; H 0.32 4.24 0.05"}}, {"copies": 21, "per_nm²": 22.9, "mean_of_all_copies_eV": {"rev-vdW-DF2": -0.06, "r²SCAN+rVV10": -0.1, "optB88-vdW": -0.07, "RPBE": 0.06}, "in_rev-vdW-DF2": {"copies_by_their_bonds": {"H to 1 Si and 1 Zr": 12, "H to 1 Si": 6, "H to 1 Si and 2 Zr": 3}, "bonds_to_the_slab_Å": {"H–Si": "1.50 to 1.84", "H–Zr": "1.97 to 2.29"}, "to_the_nearest_other_copy_Å": "1.71 to 2.38", "copies_under_a_slab_atom": 1, "mean_bader_charge_e": -0.62, "work_function_eV": 4.58, "largest_move_of_a_slab_atom_Å": 1.71, "the_last_copy_is_bonded": "H to 1 Si and 1 Zr", "the_last_copy's_wavenumbers_cm-1": "656 1085 1724", "structure_Å": "H 1.46 6.47 0.68; H -0.44 7.81 0.49; H 1.08 8.12 2.10; H 2.79 8.31 0.66; H 0.29 4.28 0.16; H 3.04 4.63 0.46; H -1.17 5.20 1.75; H 4.72 0.46 0.52; H 5.90 6.44 1.36; H -2.53 7.68 0.34; H 6.33 1.15 -0.75; H 8.00 3.89 -0.03; H 8.85 -1.08 0.29; H 5.42 4.46 0.24; H 1.00 2.19 0.28; H 1.43 0.35 1.35; H 9.05 2.31 0.96; H 4.33 2.64 0.31; H 8.66 0.52 2.33; H 6.86 1.95 1.63; H 3.05 1.51 0.30"}}], "denser_layers": "The search stopped at our limit of 24 copies a nm². The last rows may lie past any real saturation.", "lower_structures": ["In rev-vdW-DF2, with 20 in the cell, a start in which one of the slab's atoms left its site ended 0.27 eV a cell lower, so that layer is at best metastable."], "whether_the_methods_agree_on_further_copies": {"margin_eV": 0.05, "on_each_member's_sign": {"agree": 3, "disagree": 1, "too_close_to_tell": 1}, "on_each_pair's_order": {"agree": 9, "disagree": 0, "too_close_to_tell": 1}}, "doubts": ["Some of these results are doubtful; see the notes after them."], "notes_on_the_results": {"doubts": ["With 10, 14, 21 in the cell, atoms of the slab move by up to 1.7 Å, which the listed structures don't show. So those energies include a lifting of atoms or a rebuilding of the face, which wasn't searched for itself. They can lie several eV a cell above the lowest, so no further copy's energy is listed between such a row and the next."]}, "run_times": ["a search for a fragment's layers with the learned potential PET-MAD (75 atoms): 1,461 s on 16 vCPUs (Intel Xeon).", "anneals by molecular dynamics, and relaxations with a learned potential, and not DFT, 10 runs (55 to 75 atoms): 22 to 125 s each on one shared H100.", "relaxations with a learned potential, and not DFT, 10 runs (55 to 75 atoms): 1 to 2 s each on one shared H100.", "rev-vdW-DF2 relaxation of a slab in our DFT code, 40 runs (54 to 75 atoms): 18 to 167 s each on 16 vCPUs (AMD EPYC, Intel Xeon).", "rev-vdW-DF2 single point on a slab in our DFT code, with a search for lower electronic states, 12 runs (54 to 75 atoms): 11 to 409 s each on 16 vCPUs (AMD EPYC, Intel Xeon).", "r²SCAN+rVV10 single point on a slab in our DFT code, with a search for lower electronic states, 11 runs (54 to 75 atoms): 48 to 167 s each on 16 vCPUs (AMD EPYC, Intel Xeon).", "optB88-vdW single point on a slab in our DFT code, with a search for lower electronic states, 11 runs (54 to 75 atoms): 22 to 79 s each on 16 vCPUs (AMD EPYC, Intel Xeon).", "RPBE single point on a slab in our DFT code, with a search for lower electronic states, 11 runs (54 to 75 atoms): 13 to 96 s each on 16 vCPUs (AMD EPYC, Intel Xeon).", "rev-vdW-DF2 force constants of an adsorbate by finite differences in our DFT code, 10 runs (55 to 75 atoms): 41 to 126 s each on 16 vCPUs (AMD EPYC, Intel Xeon)."]}